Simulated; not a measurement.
{"formula": "In2GaAlSe6", "space_group": "C2/c", "property": "band gap", "method": {"name": "HSE06, without phonons or spin–orbit coupling, but for the values that name the coupling", "program": "dft", "known_error": "In our tests on 150 semiconductors to which it gave 1 to 4 eV, HSE06 missed the measured gap by 0.3 eV on average, and was up to about 1 eV too narrow in ionic ones."}, "structure": {"cell": {"a": 11.986, "b": 16.349, "c": 6.067, "beta": 119.88}, "sites": [["In", "8f", 0.1252, 0.0845, 0.0774], ["Ga", "4e", 0, 0.3214, 0.25], ["Al", "4e", 0, 0.6724, 0.25], ["Se", "8f", 0.113, 0.4143, 0.6071], ["Se", "8f", 0.1325, 0.0794, 0.6367], ["Se", "8f", 0.1386, 0.2523, 0.1305]], "relaxed_in": "r²SCAN+rVV10", "starting_structure": "a calculated one from the Alexandria database"}, "values": {"band_gap_eV": 1.41, "gap_type": "direct", "valence_top_at": "Γ", "conduction_bottom_at": "Γ", "least_direct_gap_eV": 1.41, "band_gap_with_spin_orbit_eV": 1.4}, "ground_state": {"method": "r²SCAN+rVV10", "program": "dft", "energy_above_hull_meV_per_atom": 51, "band_gap_eV": 1.03, "magnetic_order": "none"}, "notes_on_the_results": {"notes": ["The gap with spin–orbit coupling is HSE06's, less the 0.01 eV that the coupling takes from the gap in r²SCAN on this structure."]}, "run_times": {"this_property": ["HSE06 single point with band energies (20 atoms, 45 k-points, bands at 5 k-points): 43 s on 32 vCPUs (AMD EPYC).", "r²SCAN single point (20 atoms, 24 k-points): 20 s on 4 vCPUs (Intel Xeon).", "r²SCAN single point (20 atoms, 72 k-points): 15 s on 16 vCPUs (AMD EPYC).", "r²SCAN single point with band energies (20 atoms, 24 k-points, bands at 54 k-points): 17 s on 16 vCPUs (AMD EPYC).", "r²SCAN single point with band energies (20 atoms, 24 k-points, bands at 5 k-points): 25 s on 4 vCPUs (AMD EPYC).", "r²SCAN+SOC single point with band energies (20 atoms, 24 k-points, with a search for the band edges over many further k-points): 42 s on 16 vCPUs (AMD EPYC).", "Together these used 46 vCPU-minutes.", "Of these, the runs added for a study of the band edges with spin–orbit coupling (methods run: r²SCAN, r²SCAN+SOC) used 23 vCPU-minutes.", "A calculation may also rest on runs that weren't added for it."]}}